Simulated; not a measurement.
{"formula": "SrTa2S6", "space_group": "C2/m", "property": "band gap under pressure", "method": {"name": "r²SCAN+rVV10, from cells of slightly less and more volume with the shape and atoms relaxed, at 0 K", "program": "dft", "known_error": "In our tests of r²SCAN on nine mostly stiff crystals without moments, the gap's dE/d ln V was on average 1.0 eV from the measured one and its dE/dP 7 meV per GPa, though a soft crystal's error per GPa can be many times that."}, "notes": ["The slopes leave out spin–orbit coupling, which can change them.", "The remaining notes are on the crystal's structure and ground state.", "The gap in r²SCAN+rVV10 is typically 20 to 30% too narrow, by our tests."], "structure": {"cell": {"a": 11.876, "b": 4.669, "c": 9.033, "beta": 114.69}, "sites": [["Sr", "2a", 0, 0, 0], ["Ta", "4i", 0.1775, 0, 0.6224], ["S", "4i", 0.0078, 0, 0.68], ["S", "4i", 0.3066, 0, 0.4485], ["S", "4i", 0.3261, 0, 0.8805]], "relaxed_in": "r²SCAN+rVV10", "starting_structure": "a calculated one from the Alexandria database"}, "values": {"gap_slope_with_pressure_meV_per_GPa": -57.0, "gap_slope_with_log_volume_eV": 2.63, "least_direct_gap_slope_with_log_volume_eV": 1.86, "hydrostatic_bulk_modulus_GPa": 46.0}, "ground_state": {"method": "r²SCAN+rVV10", "program": "dft", "energy_above_hull_meV_per_atom": 101, "band_gap_eV": 1.46, "band_gap_with_spin_orbit_eV": 1.46, "magnetic_order": "none"}, "notes_on_the_results": {"notes": ["With 2% less and more volume (steps of 0.02 in ln V), and the shape and atoms relaxed, the pressure changes by +0.95 and −0.89 GPa, which is a bulk modulus of 46.0 GPa. Each 1% of volume changes a by 0.26%, b by 0.20% and c by 0.48%, and the angles too.", "The r²SCAN+rVV10 gap changes by −54 meV when squeezed and by +51 meV when stretched, so dE/d ln V is 2.63 eV and dE/dP is −57.0 meV per GPa.", "The least direct gap changes by −38 meV when squeezed and by +37 meV when stretched, so its dE/d ln V is 1.86 eV and its dE/dP is −40.5 meV per GPa."]}, "run_times": {"this_property": ["r²SCAN+rVV10 relaxation in a fixed cell, 9 runs (9 atoms, 192 k-points): from 9 s (3 steps) to 24 s (5 steps) on 16 vCPUs, summing to 2.1 min.", "r²SCAN+rVV10 single point with band energies, 3 runs (9 atoms, 50 k-points, bands at 52 k-points): 11 to 12 s each on 4 vCPUs (AMD EPYC), summing to 35 s.", "Together these used 35 vCPU-minutes."]}}